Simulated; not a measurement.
{"formula": "PuOBr2", "space_group": "Immm", "property": "magnetic ground state among collinear orders", "method": {"name": "r²SCAN+rVV10", "program": "dft", "known_error": "On compounds of Ce, Yb and the actinides in our tests, it told rightly whether a magnet has a net moment or is an antiferromagnet in 29 of 41, and gave moments to 30 of 43 that have no magnetic order."}, "notes": ["The moments are spins alone, and a site's is that within a sphere whose radius is about 0.4 of its atom's shortest bond.", "The values with spin–orbit coupling rest on a further run, with no atom moved and the spins started along c. All the others leave it out. A small change in an actinide's spin doesn't show that the coupling matters little.", "A partly filled 5f shell has several states in r²SCAN, and a calculation can end in one that is up to 0.1 eV per atom above the lowest, with another gap and another ranking of the magnetic orders.", "The moments on plutonium are the spins alone, without the orbital moment, which opposes the spin and is usually as large or larger. The real moments on plutonium, and their order, may be quite different, or they may vanish.", "r²SCAN puts the filled 5f levels of plutonium too high and the empty ones too low, so the real gap may be much wider than r²SCAN's, as it was by 1.5 to 2 eV in our tests of three dioxides.", "With spin–orbit coupling a gap in r²SCAN+rVV10 is usually too narrow, so it needn't be nearer the real one than the gap without."], "caution": "Some of these results are doubtful; see the notes after them.", "structure": {"cell": {"a": 4.109, "b": 4.341, "c": 12.35}, "sites": [["Pu", "2a", 0, 0, 0], ["O", "2b", 0, 0.5, 0.5], ["Br", "4j", 0.5, 0, 0.3485]], "relaxed_in": "r²SCAN+rVV10", "starting_structure": "a calculated one from the Open Quantum Materials Database"}, "values": {"magnetic_order": "ferromagnetic", "kind_of_order_is_decided_in_this_method": false, "net_moment_μB_per_formula_unit": 4.0, "magnetisation_T": 0.42, "site_moments_μB": {"Pu": 3.45, "O": -0.12, "Br": -0.04}, "with_spin_orbit": {"sizes_of_spin_moments_μB": {"Pu": 3.28}, "net_spin_moment_μB_per_formula_unit": 3.85}, "without_it_on_the_same_k_points": {"sizes_of_spin_moments_μB": {"Pu": 3.45}, "net_spin_moment_μB_per_formula_unit": 4.0}, "list_of_orders": [{"order": "parallel spins", "energy_meV_per_magnetic_atom": 0}, {"order": "spins opposed in none of the Pu–Pu pairs at 4.11 Å, none at 4.34 Å and all at 6.86 Å", "energy_meV_per_magnetic_atom": 0.5}, {"order": "spins opposed in half of the Pu–Pu pairs at 4.11 Å, none at 4.34 Å and 1/4 at 6.86 Å", "energy_meV_per_magnetic_atom": 5.3}, {"order": "spins opposed in all of the Pu–Pu pairs at 4.11 Å, none at 4.34 Å and half at 6.86 Å", "energy_meV_per_magnetic_atom": 10.2}]}, "ground_state": {"method": "r²SCAN+rVV10", "program": "dft", "energy_above_hull_meV_per_atom": 95}, "notes_on_the_results": {"notes": ["By their coarse meshes of k-points, the list's energies can be several meV off.", "The crystal's relaxation began in space group C2/m with 4 atoms in the primitive cell, and ended within 0.03 Å of the higher symmetry of space group Immm.", "The magnetic order is undecided, since the lowest states are too close to rank with confidence. One of them has opposed spins and no net moment, and the values are for another. The pairs that O bridges at over 140° are Pu–O–Pu at 4.11 Å (180°).", "This is the lowest state found from ten collinear starts. The list's distances and energies, per Pu, are from rougher runs with fewer k-points, on the structure relaxed from parallel spins. With the two compared states relaxed and with the full k-points, the best other state lies 0.5 meV per Pu higher. The list leaves out further states, from +10.9 up."]}}